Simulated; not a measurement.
{"formula": "Cs6SrBr8", "space_group": "R-3", "property": "refractive index and optical absorption", "method": {"name": "r²SCAN+rVV10 by independent particles, moved to HSE06's gap, without excitons, local fields, phonons or spin–orbit coupling", "program": "dft", "known_error": "In our tests on 54 crystals with direct gaps over 1.2 eV, it missed the refractive index measured below the gap by 3% on average, while Abbe numbers were about a quarter too high, and absorption near the edge was often only half the measured."}, "notes": ["The onsets rest on HSE06's gap, which is too narrow in such halides, and leave out excitons, which lower a real edge and so take back part of that error. In our tests on five, that gap lay from 1.5 eV under the measured edge of absorption to 0.3 above it.", "The remaining notes are on the crystal's structure and ground state.", "The gap of a halide in r²SCAN+rVV10 is typically 25 to 35% too narrow, by our tests."], "caution": "Some of these results are doubtful; see the notes after them.", "values": {"refractive_index_at_long_wavelengths": 1.66, "electronic_permittivity": 2.76, "refractive_index_at_589_nm": 1.69, "birefringence_at_long_wavelengths": 0.0, "birefringence_at_589_nm": 0.001, "abbe_number": 38, "onset_of_direct_absorption_at_1_per_μm_eV": 5.45, "onset_above_band_gap_eV": 0.07, "onset_of_direct_absorption_at_10_per_μm_eV": 6.17, "direct_absorption_at_589_nm_per_μm": 0, "efficiency_of_an_ideal_solar_cell_0.5_μm_thick_by_direct_absorption_percent": 0.0}, "structure": {"cell": {"a": 10.385, "c": 20.819}, "sites": [["Cs", "18f", 0.0168, 0.409, 0.9181], ["Sr", "3a", 0, 0, 0], ["Br", "6c", 0, 0, 0.344], ["Br", "18f", 0.0079, 0.247, 0.0817]], "relaxed_in": "r²SCAN+rVV10", "starting_structure": "a calculated one from the Alexandria database"}, "ground_state": {"method": "r²SCAN+rVV10", "program": "dft", "energy_above_hull_meV_per_atom": 35, "magnetic_order": "none"}, "notes_on_the_results": {"notes": ["Every transition is moved up by 0.68 eV, which makes the least direct gap 5.42 eV, as in HSE06. The band gap in HSE06 is 5.38 eV, and without phonons nothing is absorbed between the two.", "The transition across r²SCAN+rVV10's least direct gap, at Γ, is allowed: its Kane energy 2|p|²/m is 3.10 eV, as a mean over polarisations (4.7 across c and 0.00 along c). That is summed over the 2 transitions within about 0.03 eV of the lowest.", "Some polarisation reaches 1 per μm at 5.43 eV, and at 5.66 eV all of them do, a spread of 0.23 eV. By axis, it is first reached at 5.43 eV across c and 5.66 eV along c.", "Up to 12 eV, the mean ε₂, smoothed by 0.1 eV, has peaks of 0.71 at 6.2 eV and 4.0 at 8.0 eV.", "Spin–orbit coupling, which is left out, narrows the least direct gap by 0.18 eV, and may move the onsets by as much."]}, "run_times": {"this_property": ["HSE06 single point (15 atoms, 2×2×2 k-mesh): 7 s on 16 vCPUs (AMD EPYC).", "r²SCAN+rVV10 single point with independent-particle optics (15 atoms, 3×3×3 k-mesh, 172 bands, k·p interpolation between the k-points): 77 s on 4 vCPUs (Intel Xeon).", "r²SCAN+rVV10 single point with independent-particle optics (15 atoms, 3×3×3 k-mesh, 1 k-point for the optics, 61 empty bands): 66 s on 4 vCPUs (Intel Xeon).", "Together these used 11 vCPU-minutes."]}}